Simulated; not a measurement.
{"formula": "SrAuZnGa2", "space_group": "I-4m2", "property": "Bader charges", "method": {"name": "r²SCAN, with Bader's analysis of the density", "program": "our DFT code", "known_error": "In our tests on over 100 crystals, our DFT code's and VASP's mean charges of an element differed by 0.01 e in the median, and by about 0.3 e at most, in perchlorates, where our DFT code's match a calculation with all the electrons."}, "notes": ["A Bader charge is not an oxidation state: in a salt it's usually smaller, and in an alloy it also counts how the atoms share the space.", "Our own script averages the atoms' charges, and gives any maximum of the density on a bond between two like atoms of a non-metal or metalloid to those atoms.", "Electrons between the atoms, as in an electride, count as an atom's unless the density has a maximum there.", "The values leave out spin–orbit coupling."], "structure": {"cell": {"a": 4.433, "c": 10.591}, "sites": [["Sr", "2a", 0, 0, 0], ["Au", "2c", 0, 0.5, 0.25], ["Zn", "2d", 0, 0.5, 0.75], ["Ga", "4e", 0, 0, 0.3781]], "relaxed_in": "r²SCAN", "starting_structure": "a calculated one from the Alexandria database"}, "values": {"mean_charges_e": {"Sr": 1.4, "Au": -1.04, "Zn": -0.06, "Ga": -0.15}, "mean_basin_volumes_Å3": {"Sr": 19.0, "Au": 26.6, "Zn": 18.1, "Ga": 20.2}}, "ground_state": {"method": "r²SCAN", "program": "our DFT code", "energy_above_hull_meV_per_atom": 33, "magnetic_order": "none"}, "run_times": {"this_property": ["Our DFT code, r²SCAN single point with Bader charges (5 atoms, 864 k-points): 23 s on 4 vCPUs (AMD EPYC)."]}}